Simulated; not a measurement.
{"subject": "A step of wet etching: the Sn–O bond of Sn(OH)₃–OSn(OH)₃, attacked in water by H₃PO₄, with no further water molecules", "context": "The cluster is a free molecule that stands for one site of SnO₂, with no lattice to hold it. A metal starts with at most four neighbours here, fewer than it has in many solids, and so may react far more easily than its film. Its levels include its uptake of water, which is taken to be fast, so they aren't like for like with a nonmetal's. It can take up only the case's own few waters, which it shares with any second metal, so it may still have too few. The etchant is met in hot phosphoric acid. Clusters and etchants are crossed systematically, so this needn't be a workable etch, and one step's rate isn't a film's etch rate.", "cluster_smiles": "[OH][Sn]([OH])([OH])[O:2][Sn:1]([OH])([OH])[OH]", "etchant_smiles": "[OH:3]P(O)(O)=O", "numbered_atoms": "1 is the centre, 2 leaves it, and 3 or an atom like it attacks. Protons on N, O, S and halogens are free to move, so the names are of the starting forms.", "total_charge": 0, "method": {"search": "A learned potential (OrbMol-v2), with a correction for the solvent that we fitted to DFT, searched at random for the complexes, intermediates and saddles, with protons passing directly or by way of the other molecules. It kept only paths on which the named etchant breaks the named bond, though a water may bind the centre too, and which leave the cluster's other bonds whole. So an attack by another of the molecules, on another bond or on a capping group may be faster. It also left out structures with a further bridge to a metal, which can be much lower. Most of that search ran on a quicker network that we taught to copy the potential, which then refined the lowest. A second search tried more of the waters on each metal, and other ways of sharing them and their protons, at the minima and saddles of the likelier paths, and a third did so again at those that then seemed to decide the barrier. DFT converged those that seemed clearly lower, and ωB97M-V chose among them. B3LYP-D4 binds each of a metal's ligands about 10 kJ/mol more weakly than ωB97M-V. That, and its liking for H₃O⁺, were then allowed for in choosing those forms, the paths and the side wells. All structures are closed shells, so no path by way of radicals, or of the solid's own electrons and holes, was searched.", "structures_and_vibrations": "B3LYP-D4 in PySCF, in a C-PCM continuum of water with SMD's radii (but at least 2 Å for metals), then converged the lowest candidates, followed each saddle downhill to both its ends by relaxations in short steps, and gave the vibrations, by differences of its forces. Its basis is def2-SVP on H to F, and def2-TZVP on heavier atoms without the main groups' f functions, with diffuse functions on N, chalcogens and halogens. Every structure, vibration and energy here is from DFT or beyond. ", "energies": "Final energies are single points by PySCF, in the def2-TZVPD basis with density fitting, in SMD's continuum of water at 25 °C, with SMD18's radii for Br and I and at least 2 Å for each metal. Elements past Kr have def2's scalar-relativistic core potentials, and there is no other relativity, no spin–orbit coupling and no counterpoise correction. The second continuum is C-PCM, with 1.2 times the van der Waals radii (1.32 Å for H, and at least 2.4 Å for metals) and no surface tensions. The values in a vacuum are on the same structures. There most ions with two or more negative charges don't bind their last electrons, which only the basis holds in. CCSD(T) is a composite estimate of its basis limit in a vacuum, with ωB97M-V's solvation energy added: Hartree–Fock in quadruple zeta, MP2's correlation extrapolated from triple and quadruple zeta (both by PySCF), and Psi4's DLPNO-CCSD(T) less its local MP2 in triple zeta, with its normal cut-offs, but for a tight one on pairs and looser ones on triples. The bases are jun-cc-pV(n+d)Z for H, B to F and Al to Cl, cc-pwCVnZ for the d block, and aug-cc-pwCVnZ less its highest diffuse shell for the heavier p block, with core potentials from Cu on. The d block's outer cores and the heavier p block's d shells are correlated, and other cores are frozen. On 14 small reactions of ours, the local approximation was 0.014 eV (0.6% of their mean size) from canonical CCSD(T) on average, and at most 0.04 eV (3%), and bound every complex a little too weakly.", "charges_and_bond_orders": "Charges, Wiberg's bond orders (both in intrinsic atomic orbitals) and frontier levels are ωB97M-V's in SMD. Atoms are numbered by their lines in that point's own structure, and angles are in degrees.", "free_energies": "A free energy adds to each method's energy the zero-point and thermal terms of a rigid rotor and harmonic oscillator, with Grimme's free-rotor entropy for soft modes, at 1 mol/L. Each state is the lowest arrangement that was found for it, with no symmetry number or entropy of conformers, so values are for one bond. Changes of conformer and of hydrogen bonds, the moves of protons away from an intermediate's centre or within the reactants' and products' complexes, and a metal's uptake of water are all taken to be fast.", "barriers_and_rates": "The barrier is the largest rise in free energy along the path, from the separate reactants, their complex, or any intermediate that is reached before that rise's top. B3LYP-D4, with estimated thermal terms, judges which minima off the path are so reached. But where such a minimum seemed deep enough to raise the barrier, and its way in lay within about 30 kJ/mol of that top, ωB97M-V at 25 °C settles it for all methods. Every method's barrier is along the path that is lowest by ωB97M-V, which needn't be its own lowest. Rates are Eyring's, with no tunnelling or recrossing. The continuum is that of pure water at 25 °C at every temperature, which is a rough stand-in for a hot or concentrated bath, and its own entropy is counted in the energy. Bringing molecules together costs a gas's entropy here, so a barrier from the separate reactants probably grows too fast with temperature, by roughly 15 kJ/mol in 100 K, and these rates give no reliable activation energy."}, "known_errors": "These calculations missed their check against measurements, in every method. On 31 measured rates of molecules in water, ωB97M-V's barriers are 13 kJ/mol (17%) off on average, which is over a hundredfold in rate. It orders 49 of 53 clearly different pairs of molecules' rates rightly, but its differences are about as far off as the measured ones are large. Against 19 etch rates of Si, Ge and their compounds, each taken as one site's barrier, it's 27 kJ/mol (30%) off, and orders only 16 of 21 clear pairs rightly, so it doesn't predict selectivities. Its 22 activation energies are 30 kJ/mol (51%) too low on average. No molecule tested an oxidation, fluoride's attack on Si, or any bond of Si or Ge but Si–O, and nothing tested HfO₂, ZrO₂, a low-k film or any III–V compound but AlN. For metals, ωB97M-V's barriers are 15 kJ/mol (29%) too low on average for eight exchanges on dissolved Al and Ga. Against nine etch rates of metals' oxides they are 44 (54%) too low, and order only 8 of 14 clear pairs rightly. In our own tests, three new searches in place of the one, with an earlier and less thorough way of following them up, moved 102 barriers by 4 kJ/mol (6%) on average, 13 of them by over 10, and by at most 26. Converging and vibrating the structures again in a triple-zeta basis on every atom moved 21 smaller cases' barriers by 1.2 kJ/mol (1.4%) on average, and by at most 4. The forces leave out the grid's response. Adding it, on a finer grid, moved 34 structures' free energies by 0.3 kJ/mol on average (0.4% of a typical barrier), and by at most 3.", "separate_reactants": {"about": "The zero of every level is the cluster alone at 1 mol/L, and the etchant together with its waters at 1 mol/L, each in the continuum. Its metal has taken up no more water there, so the other levels include any that it then binds.", "cluster": {"centre": "Sn6", "centre's_charge": 2.04, "centre's_neighbours": [{"atoms": "Sn6–O5", "group": "O(Sn), which leaves", "length_ang": 1.967, "bond_order": 0.71, "charge": -1.03, "hydrogen_bonds_accepted": 0}, {"atoms": "Sn6–O7", "group": "OH", "length_ang": 1.975, "bond_order": 0.72, "charge": -0.91, "hydrogen_bonds_accepted": 0, "angle_from_the_leaving_atom": 105}, {"atoms": "Sn6–O8", "group": "OH", "length_ang": 1.995, "bond_order": 0.66, "charge": -0.9, "hydrogen_bonds_accepted": 1, "angle_from_the_leaving_atom": 103}, {"atoms": "Sn6–O9", "group": "OH", "length_ang": 1.979, "bond_order": 0.71, "charge": -0.91, "hydrogen_bonds_accepted": 0, "angle_from_the_leaving_atom": 114}], "highest_filled_eV": -11.376, "lowest_empty_eV": -0.592}, "etchant_with_its_waters": {"molecules": "H₃PO₄", "highest_filled_eV": -11.412}}, "mechanism": "binding first: the metal takes a new group, beside its waters or in place of one, and the bond breaks afterwards", "lowest_path_found": [{"point": "the reactants' complex", "molecules": "Sn₂H₆O₇ + H₃PO₄", "free_energy_at_25_C_kJ_per_mol": {"ωB97M-V": -9.9, "PBE0-D3(BJ)": -20.9, "r²SCAN-D4": -18.6, "LC-ωPBE-D3(BJ)": -15.3, "ωB97M-V in C-PCM": 5.5}, "energy_without_thermal_terms_by_ωB97M-V_kJ_per_mol": -73.5, "centre": "Sn6", "centre's_charge": 2.03, "centre's_neighbours": [{"atoms": "Sn6–O5", "group": "O(Sn), which leaves", "length_ang": 1.979, "bond_order": 0.68, "charge": -1.01, "hydrogen_bonds_accepted": 0}, {"atoms": "Sn6–O7", "group": "OH", "length_ang": 1.968, "bond_order": 0.75, "charge": -0.9, "hydrogen_bonds_accepted": 0, "angle_from_the_leaving_atom": 110}, {"atoms": "Sn6–O8", "group": "OH", "length_ang": 1.967, "bond_order": 0.74, "charge": -0.92, "hydrogen_bonds_accepted": 0, "angle_from_the_leaving_atom": 115}, {"atoms": "Sn6–O9", "group": "OH", "length_ang": 2.003, "bond_order": 0.62, "charge": -0.86, "hydrogen_bonds_accepted": 1, "angle_from_the_leaving_atom": 107}]}, {"point": "saddle 1", "what": "Between the two ends of its descents, Sn6–O10 forms and H21 moves from O10 to O1.", "unstable_mode_per_cm": "313i", "that_mode_mostly_changes": ["O1–H21", "O10–H21"], "free_energy_at_25_C_kJ_per_mol": {"ωB97M-V": -7.2, "PBE0-D3(BJ)": -13.8, "r²SCAN-D4": -20.4, "LC-ωPBE-D3(BJ)": -11.9, "ωB97M-V in C-PCM": -7.0}, "energy_without_thermal_terms_by_ωB97M-V_kJ_per_mol": -62.8, "centre": "Sn6", "centre's_charge": 2.0, "centre's_neighbours": [{"atoms": "Sn6–O5", "group": "O(Sn), which leaves", "length_ang": 1.975, "bond_order": 0.68, "charge": -1.01, "hydrogen_bonds_accepted": 0}, {"atoms": "Sn6–O7", "group": "OH", "length_ang": 2.004, "bond_order": 0.66, "charge": -0.94, "hydrogen_bonds_accepted": 0, "angle_from_the_leaving_atom": 99}, {"atoms": "Sn6–O8", "group": "OH", "length_ang": 2.011, "bond_order": 0.62, "charge": -0.88, "hydrogen_bonds_accepted": 1, "angle_from_the_leaving_atom": 118}, {"atoms": "Sn6–O9", "group": "OH", "length_ang": 2.006, "bond_order": 0.63, "charge": -0.87, "hydrogen_bonds_accepted": 1, "angle_from_the_leaving_atom": 121}, {"atoms": "Sn6–O10", "group": "OH(P)", "length_ang": 2.334, "bond_order": 0.25, "charge": -0.88, "hydrogen_bonds_accepted": 0, "angle_from_the_leaving_atom": 87}], "other_changing_bonds": [{"atoms": "O1–H21", "length_ang": 1.285, "bond_order": 0.34}, {"atoms": "O10–H21", "length_ang": 1.138, "bond_order": 0.48}]}, {"point": "intermediate 1", "what": "an intermediate with the bond whole, and a new group other than water on the metal", "molecules": "Sn₂H₉PO₁₁", "free_energy_at_25_C_kJ_per_mol": {"ωB97M-V": -52.8, "PBE0-D3(BJ)": -51.3, "r²SCAN-D4": -57.3, "LC-ωPBE-D3(BJ)": -55.6, "ωB97M-V in C-PCM": -51.0}, "energy_without_thermal_terms_by_ωB97M-V_kJ_per_mol": -119.2, "centre": "Sn6", "centre's_charge": 2.01, "centre's_neighbours": [{"atoms": "Sn6–O5", "group": "O(Sn), which leaves", "length_ang": 1.971, "bond_order": 0.69, "charge": -1.02, "hydrogen_bonds_accepted": 0}, {"atoms": "Sn6–O7", "group": "OH₂", "length_ang": 2.217, "bond_order": 0.32, "charge": -0.69, "hydrogen_bonds_accepted": 0, "angle_from_the_leaving_atom": 86}, {"atoms": "Sn6–O8", "group": "OH", "length_ang": 1.973, "bond_order": 0.72, "charge": -0.91, "hydrogen_bonds_accepted": 0, "angle_from_the_leaving_atom": 123}, {"atoms": "Sn6–O9", "group": "OH", "length_ang": 1.996, "bond_order": 0.64, "charge": -0.88, "hydrogen_bonds_accepted": 1, "angle_from_the_leaving_atom": 116}, {"atoms": "Sn6–O14", "group": "O(P)", "length_ang": 2.087, "bond_order": 0.44, "charge": -0.99, "hydrogen_bonds_accepted": 0, "angle_from_the_leaving_atom": 89}]}, {"point": "saddle 2", "what": "Between the two ends of its descents, Sn6–O10 forms and H23 moves from O10 to O5.", "unstable_mode_per_cm": "103i", "that_mode_mostly_changes": ["Sn6–O10", "O10–H23"], "free_energy_at_25_C_kJ_per_mol": {"ωB97M-V": -8.4, "PBE0-D3(BJ)": -6.9, "r²SCAN-D4": -13.4, "LC-ωPBE-D3(BJ)": -7.9, "ωB97M-V in C-PCM": 11.1}, "energy_without_thermal_terms_by_ωB97M-V_kJ_per_mol": -78.0, "centre": "Sn6", "centre's_charge": 2.0, "centre's_neighbours": [{"atoms": "Sn6–O5", "group": "OH(Sn), which leaves", "length_ang": 2.154, "bond_order": 0.39, "charge": -0.84, "hydrogen_bonds_accepted": 0}, {"atoms": "Sn6–O7", "group": "OH", "length_ang": 1.99, "bond_order": 0.66, "charge": -0.88, "hydrogen_bonds_accepted": 1, "angle_from_the_leaving_atom": 89}, {"atoms": "Sn6–O8", "group": "OH₂", "length_ang": 2.216, "bond_order": 0.33, "charge": -0.69, "hydrogen_bonds_accepted": 0, "angle_from_the_leaving_atom": 179}, {"atoms": "Sn6–O9", "group": "OH", "length_ang": 1.971, "bond_order": 0.72, "charge": -0.9, "hydrogen_bonds_accepted": 0, "angle_from_the_leaving_atom": 95}, {"atoms": "Sn6–O10", "group": "O(P)", "length_ang": 2.665, "bond_order": 0.13, "charge": -1.08, "hydrogen_bonds_accepted": 1, "angle_from_the_leaving_atom": 65}, {"atoms": "Sn6–O13", "group": "O(P)", "length_ang": 2.01, "bond_order": 0.58, "charge": -1.0, "hydrogen_bonds_accepted": 0, "angle_from_the_leaving_atom": 95}], "other_changing_bonds": [{"atoms": "O10–H23", "length_ang": 1.851, "bond_order": 0.07}], "other_imaginary_modes_counted_as_real_per_cm": ["30i"]}, {"point": "intermediate 2", "what": "an intermediate with the bond whole, and a new group other than water on the metal", "molecules": "Sn₂H₉PO₁₁", "free_energy_at_25_C_kJ_per_mol": {"ωB97M-V": -46.5, "PBE0-D3(BJ)": -41.5, "r²SCAN-D4": -51.2, "LC-ωPBE-D3(BJ)": -46.2, "ωB97M-V in C-PCM": -33.5}, "energy_without_thermal_terms_by_ωB97M-V_kJ_per_mol": -114.6, "centre": "Sn6", "centre's_charge": 1.98, "centre's_neighbours": [{"atoms": "Sn6–O5", "group": "OH(Sn), which leaves", "length_ang": 2.177, "bond_order": 0.35, "charge": -0.84, "hydrogen_bonds_accepted": 0}, {"atoms": "Sn6–O7", "group": "OH₂", "length_ang": 2.209, "bond_order": 0.33, "charge": -0.69, "hydrogen_bonds_accepted": 0, "angle_from_the_leaving_atom": 180}, {"atoms": "Sn6–O8", "group": "OH", "length_ang": 2.012, "bond_order": 0.6, "charge": -0.9, "hydrogen_bonds_accepted": 1, "angle_from_the_leaving_atom": 89}, {"atoms": "Sn6–O9", "group": "OH", "length_ang": 1.992, "bond_order": 0.67, "charge": -0.93, "hydrogen_bonds_accepted": 0, "angle_from_the_leaving_atom": 95}, {"atoms": "Sn6–O10", "group": "O(P)", "length_ang": 2.118, "bond_order": 0.44, "charge": -1.03, "hydrogen_bonds_accepted": 0, "angle_from_the_leaving_atom": 88}, {"atoms": "Sn6–O13", "group": "O(P)", "length_ang": 2.129, "bond_order": 0.42, "charge": -1.03, "hydrogen_bonds_accepted": 0, "angle_from_the_leaving_atom": 92}]}, {"point": "saddle 3", "what": "Between the two ends of its descents, Sn6–O13 breaks.", "unstable_mode_per_cm": "59i", "that_mode_mostly_changes": ["Sn6–O13"], "free_energy_at_25_C_kJ_per_mol": {"ωB97M-V": -31.8, "PBE0-D3(BJ)": -28.2, "r²SCAN-D4": -36.7, "LC-ωPBE-D3(BJ)": -31.5, "ωB97M-V in C-PCM": -32.6}, "energy_without_thermal_terms_by_ωB97M-V_kJ_per_mol": -95.4, "centre": "Sn6", "centre's_charge": 1.98, "centre's_neighbours": [{"atoms": "Sn6–O5", "group": "OH(Sn), which leaves", "length_ang": 2.191, "bond_order": 0.34, "charge": -0.84, "hydrogen_bonds_accepted": 0}, {"atoms": "Sn6–O7", "group": "OH", "length_ang": 2.008, "bond_order": 0.65, "charge": -0.94, "hydrogen_bonds_accepted": 0, "angle_from_the_leaving_atom": 169}, {"atoms": "Sn6–O8", "group": "OH", "length_ang": 2.006, "bond_order": 0.62, "charge": -0.9, "hydrogen_bonds_accepted": 1, "angle_from_the_leaving_atom": 85}, {"atoms": "Sn6–O9", "group": "OH", "length_ang": 1.989, "bond_order": 0.68, "charge": -0.92, "hydrogen_bonds_accepted": 0, "angle_from_the_leaving_atom": 82}, {"atoms": "Sn6–O13", "group": "O(P)", "length_ang": 2.865, "bond_order": 0.09, "charge": -1.07, "hydrogen_bonds_accepted": 0, "angle_from_the_leaving_atom": 79}, {"atoms": "Sn6–O14", "group": "O(P)", "length_ang": 2.075, "bond_order": 0.46, "charge": -0.99, "hydrogen_bonds_accepted": 0, "angle_from_the_leaving_atom": 82}]}, {"point": "intermediate 3", "what": "an intermediate with the bond whole, and a new group other than water on the metal", "molecules": "Sn₂H₉PO₁₁", "free_energy_at_25_C_kJ_per_mol": {"ωB97M-V": -32.6, "PBE0-D3(BJ)": -32.0, "r²SCAN-D4": -36.9, "LC-ωPBE-D3(BJ)": -33.8, "ωB97M-V in C-PCM": -20.1}, "energy_without_thermal_terms_by_ωB97M-V_kJ_per_mol": -99.8, "centre": "Sn6", "centre's_charge": 2.01, "centre's_neighbours": [{"atoms": "Sn6–O5", "group": "OH(Sn), which leaves", "length_ang": 2.225, "bond_order": 0.32, "charge": -0.84, "hydrogen_bonds_accepted": 0}, {"atoms": "Sn6–O7", "group": "OH", "length_ang": 2.004, "bond_order": 0.64, "charge": -0.89, "hydrogen_bonds_accepted": 1, "angle_from_the_leaving_atom": 83}, {"atoms": "Sn6–O8", "group": "OH", "length_ang": 1.981, "bond_order": 0.71, "charge": -0.91, "hydrogen_bonds_accepted": 0, "angle_from_the_leaving_atom": 81}, {"atoms": "Sn6–O9", "group": "OH", "length_ang": 2.009, "bond_order": 0.65, "charge": -0.94, "hydrogen_bonds_accepted": 0, "angle_from_the_leaving_atom": 176}, {"atoms": "Sn6–O13", "group": "O(P)", "length_ang": 2.028, "bond_order": 0.51, "charge": -0.99, "hydrogen_bonds_accepted": 0, "angle_from_the_leaving_atom": 81}]}, {"point": "saddle 4", "what": "Between the two ends of its descents, Sn6–O5 breaks.", "unstable_mode_per_cm": "73i", "that_mode_mostly_changes": ["O5–Sn6"], "free_energy_at_25_C_kJ_per_mol": {"ωB97M-V": -11.9, "PBE0-D3(BJ)": -17.4, "r²SCAN-D4": -16.8, "LC-ωPBE-D3(BJ)": -14.8, "ωB97M-V in C-PCM": -0.3}, "energy_without_thermal_terms_by_ωB97M-V_kJ_per_mol": -74.5, "note": "By ωB97M-V, with the thermal terms, it lies under a neighbouring minimum, and so is no barrier from that side.", "centre": "Sn6", "centre's_charge": 2.04, "centre's_neighbours": [{"atoms": "Sn6–O5", "group": "OH(Sn), which leaves", "length_ang": 3.178, "bond_order": 0.04, "charge": -0.88, "hydrogen_bonds_accepted": 1}, {"atoms": "Sn6–O7", "group": "OH", "length_ang": 1.986, "bond_order": 0.68, "charge": -0.87, "hydrogen_bonds_accepted": 1, "angle_from_the_leaving_atom": 74}, {"atoms": "Sn6–O8", "group": "OH", "length_ang": 1.96, "bond_order": 0.76, "charge": -0.9, "hydrogen_bonds_accepted": 0, "angle_from_the_leaving_atom": 63}, {"atoms": "Sn6–O9", "group": "OH", "length_ang": 1.97, "bond_order": 0.74, "charge": -0.9, "hydrogen_bonds_accepted": 0, "angle_from_the_leaving_atom": 167}, {"atoms": "Sn6–O13", "group": "O(P)", "length_ang": 2.003, "bond_order": 0.55, "charge": -0.99, "hydrogen_bonds_accepted": 0, "angle_from_the_leaving_atom": 76}], "other_imaginary_modes_counted_as_real_per_cm": ["21i"]}, {"point": "the products' complex", "molecules": "SnH₅PO₇ + SnH₄O₄", "free_energy_at_25_C_kJ_per_mol": {"ωB97M-V": -11.8, "PBE0-D3(BJ)": -21.6, "r²SCAN-D4": -17.0, "LC-ωPBE-D3(BJ)": -17.4, "ωB97M-V in C-PCM": 16.2}, "energy_without_thermal_terms_by_ωB97M-V_kJ_per_mol": -75.9, "centre": "Sn6", "centre's_charge": 2.06, "centre's_neighbours": [{"atoms": "Sn6–O5", "group": "OH(Sn), which leaves", "length_ang": 3.697, "bond_order": 0, "charge": -0.84, "hydrogen_bonds_accepted": 2}, {"atoms": "Sn6–O7", "group": "OH", "length_ang": 1.978, "bond_order": 0.69, "charge": -0.87, "hydrogen_bonds_accepted": 1}, {"atoms": "Sn6–O8", "group": "OH", "length_ang": 1.962, "bond_order": 0.76, "charge": -0.91, "hydrogen_bonds_accepted": 0}, {"atoms": "Sn6–O9", "group": "OH", "length_ang": 1.964, "bond_order": 0.76, "charge": -0.89, "hydrogen_bonds_accepted": 0}, {"atoms": "Sn6–O14", "group": "O(P)", "length_ang": 2.004, "bond_order": 0.56, "charge": -0.99, "hydrogen_bonds_accepted": 0}]}], "barrier": {"at_25_C_kJ_per_mol": {"ωB97M-V": 44.5, "PBE0-D3(BJ)": 44.4, "r²SCAN-D4": 43.9, "LC-ωPBE-D3(BJ)": 47.8, "ωB97M-V in C-PCM": 67.3}, "range_over_the_methods_kJ_per_mol": 23.4, "that_range_as_percent_of_ωB97M-V's_barrier": 53, "by_ωB97M-V_it_runs": "from intermediate 1 to saddle 2", "its_parts_by_ωB97M-V_kJ_per_mol": {"energy_in_a_vacuum": 56.1, "the_continuum": -14.8, "zero_point_energy": 1.0, "thermal_enthalpy": -2.5, "minus_T_times_entropy": 4.8}, "the_same_rise_by_the_structures'_B3LYP-D4_kJ_per_mol": 43.3}, "rates": [{"celsius": 25, "barrier_by_ωB97M-V_kJ_per_mol": 44.5, "log10_of_the_rate_per_second_with_1_mol_per_L_of_etchant": {"ωB97M-V": 5.0, "PBE0-D3(BJ)": 5.0, "r²SCAN-D4": 5.1, "LC-ωPBE-D3(BJ)": 4.4, "ωB97M-V in C-PCM": 1.0}}, {"celsius": 80, "barrier_by_ωB97M-V_kJ_per_mol": 45.1, "log10_of_the_rate_per_second_with_1_mol_per_L_of_etchant": {"ωB97M-V": 6.2, "PBE0-D3(BJ)": 6.2, "r²SCAN-D4": 6.3, "LC-ωPBE-D3(BJ)": 5.7, "ωB97M-V in C-PCM": 2.9}}, {"celsius": 160, "barrier_by_ωB97M-V_kJ_per_mol": 46.1, "log10_of_the_rate_per_second_with_1_mol_per_L_of_etchant": {"ωB97M-V": 7.4, "PBE0-D3(BJ)": 7.4, "r²SCAN-D4": 7.5, "LC-ωPBE-D3(BJ)": 7.0, "ωB97M-V in C-PCM": 4.9}}], "another_path": {"mechanism": "binding first: the metal takes a new group, beside its waters or in place of one, and the bond breaks afterwards", "points": ["the reactants' complex", "saddle 1", "intermediate 1", "saddle 2", "intermediate 2", {"point": "saddle 5", "what": "Between the two ends of its descents, Sn2–O13 forms and Sn6–O5 breaks.", "unstable_mode_per_cm": "59i", "that_mode_mostly_changes": ["O5–Sn6"], "free_energy_at_25_C_kJ_per_mol": {"ωB97M-V": -13.1, "PBE0-D3(BJ)": -11.8, "r²SCAN-D4": -18.5, "LC-ωPBE-D3(BJ)": -14.4, "ωB97M-V in C-PCM": -3.5}, "energy_without_thermal_terms_by_ωB97M-V_kJ_per_mol": -78.8, "note": "By ωB97M-V, with the thermal terms, it lies under a neighbouring minimum, and so is no barrier from that side.", "centre": "Sn6", "centre's_charge": 2.0, "centre's_neighbours": [{"atoms": "Sn6–O5", "group": "OH(Sn), which leaves", "length_ang": 3.005, "bond_order": 0.07, "charge": -0.86, "hydrogen_bonds_accepted": 1}, {"atoms": "Sn6–O7", "group": "OH", "length_ang": 1.979, "bond_order": 0.7, "charge": -0.92, "hydrogen_bonds_accepted": 0, "angle_from_the_leaving_atom": 173}, {"atoms": "Sn6–O8", "group": "OH", "length_ang": 1.976, "bond_order": 0.71, "charge": -0.9, "hydrogen_bonds_accepted": 0, "angle_from_the_leaving_atom": 74}, {"atoms": "Sn6–O9", "group": "OH₂", "length_ang": 2.141, "bond_order": 0.4, "charge": -0.71, "hydrogen_bonds_accepted": 0, "angle_from_the_leaving_atom": 85}, {"atoms": "Sn6–O10", "group": "O(P)", "length_ang": 2.111, "bond_order": 0.45, "charge": -1.02, "hydrogen_bonds_accepted": 0, "angle_from_the_leaving_atom": 81}, {"atoms": "Sn6–O13", "group": "O(P)", "length_ang": 2.083, "bond_order": 0.48, "charge": -1.0, "hydrogen_bonds_accepted": 0, "angle_from_the_leaving_atom": 65}], "other_changing_bonds": [{"atoms": "Sn2–O13", "length_ang": 3.349, "bond_order": 0}]}, "the products' complex"], "barrier_at_25_C_kJ_per_mol": {"ωB97M-V": 44.5, "PBE0-D3(BJ)": 44.4, "r²SCAN-D4": 43.9, "LC-ωPBE-D3(BJ)": 47.8, "ωB97M-V in C-PCM": 67.3}}, "other_minima": [{"point": "intermediate 4", "what": "an intermediate with the bond whole, and a new group other than water on the metal", "molecules": "Sn₂H₉PO₁₁", "free_energy_at_25_C_kJ_per_mol": {"ωB97M-V": -51.5, "PBE0-D3(BJ)": -45.8, "r²SCAN-D4": -57.2, "LC-ωPBE-D3(BJ)": -51.1, "ωB97M-V in C-PCM": -46.3}, "energy_without_thermal_terms_by_ωB97M-V_kJ_per_mol": -123.8, "centre": "Sn6", "centre's_charge": 1.98, "centre's_neighbours": [{"atoms": "Sn6–O5", "group": "O(Sn), which leaves", "length_ang": 2.008, "bond_order": 0.61, "charge": -1.03, "hydrogen_bonds_accepted": 0}, {"atoms": "Sn6–O7", "group": "OH₂", "length_ang": 2.182, "bond_order": 0.35, "charge": -0.71, "hydrogen_bonds_accepted": 0, "angle_from_the_leaving_atom": 89}, {"atoms": "Sn6–O8", "group": "OH₂", "length_ang": 2.223, "bond_order": 0.32, "charge": -0.69, "hydrogen_bonds_accepted": 0, "angle_from_the_leaving_atom": 170}, {"atoms": "Sn6–O9", "group": "OH", "length_ang": 1.986, "bond_order": 0.68, "charge": -0.92, "hydrogen_bonds_accepted": 0, "angle_from_the_leaving_atom": 99}, {"atoms": "Sn6–O10", "group": "O(P)", "length_ang": 2.125, "bond_order": 0.42, "charge": -1.02, "hydrogen_bonds_accepted": 0, "angle_from_the_leaving_atom": 97}, {"atoms": "Sn6–O12", "group": "O(P)", "length_ang": 2.12, "bond_order": 0.44, "charge": -1.03, "hydrogen_bonds_accepted": 0, "angle_from_the_leaving_atom": 97}]}], "ways_into_side_wells": [{"from": "intermediate 1", "to": "intermediate 4", "point": "saddle 6", "what": "Between the two ends of its descents, Sn6–O10 forms and H21 moves from O10 to O1.", "unstable_mode_per_cm": "494i", "that_mode_mostly_changes": ["O10–H21", "O1–H21"], "free_energy_at_25_C_kJ_per_mol": {"ωB97M-V": -42.8, "PBE0-D3(BJ)": -46.6, "r²SCAN-D4": -53.2, "LC-ωPBE-D3(BJ)": -48.7, "ωB97M-V in C-PCM": -29.9}, "energy_without_thermal_terms_by_ωB97M-V_kJ_per_mol": -103.2, "centre": "Sn6", "centre's_charge": 2.03, "centre's_neighbours": [{"atoms": "Sn6–O5", "group": "O(Sn), which leaves", "length_ang": 1.962, "bond_order": 0.71, "charge": -1.02, "hydrogen_bonds_accepted": 0}, {"atoms": "Sn6–O7", "group": "OH", "length_ang": 1.966, "bond_order": 0.74, "charge": -0.9, "hydrogen_bonds_accepted": 0, "angle_from_the_leaving_atom": 111}, {"atoms": "Sn6–O8", "group": "OH", "length_ang": 1.97, "bond_order": 0.73, "charge": -0.9, "hydrogen_bonds_accepted": 0, "angle_from_the_leaving_atom": 114}, {"atoms": "Sn6–O10", "group": "O(P)", "length_ang": 3.216, "bond_order": 0, "charge": -0.99, "hydrogen_bonds_accepted": 1, "angle_from_the_leaving_atom": 89}, {"atoms": "Sn6–O13", "group": "O(P)", "length_ang": 2.002, "bond_order": 0.58, "charge": -1.0, "hydrogen_bonds_accepted": 0, "angle_from_the_leaving_atom": 110}], "other_changing_bonds": [{"atoms": "O1–H21", "length_ang": 1.169, "bond_order": 0.45}, {"atoms": "O10–H21", "length_ang": 1.246, "bond_order": 0.38}]}], "net_reaction": {"about": "That bond's reaction with the neutral reagent, between separate molecules in the continuum with no explicit water, each at 1 mol/L but for water, which is pure. Against eight measured equilibria, ωB97M-V's net reactions are 28 kJ/mol (109%) too favourable for the four in which HF replaces a borate's OH, and 6 (47%) off on average for the rest.", "smiles": "O=P(O)(O)O + [OH][Sn]([OH])([OH])[O][Sn]([OH])([OH])[OH] >> O=P(O)(O)[O][Sn]([OH])([OH])[OH] + [OH][Sn]([OH])([OH])[OH]", "free_energy_at_25_C_kJ_per_mol": {"ωB97M-V": -15.8, "PBE0-D3(BJ)": -16.9, "r²SCAN-D4": -14.6, "LC-ωPBE-D3(BJ)": -17.3, "CCSD(T)": -12.1, "ωB97M-V in C-PCM": -7.7}, "energy_without_thermal_terms_by_ωB97M-V_kJ_per_mol": -6.9}, "other_saddles_or_held_points": {"about": "These are the structures' own B3LYP-D4 energies, with no thermal terms, above the reactants' complex. None is on the paths above.", "list": [{"between": ["intermediate 1", "an intermediate with the bond whole, and a new group other than water on the metal"], "is_a_saddle": true, "energy_kJ_per_mol": -1.6, "changing_bonds_ang": ["Sn–O 2.85"]}, {"between": ["the reactants' complex", "a side reaction's product"], "is_a_saddle": true, "energy_kJ_per_mol": 4.8, "changing_bonds_ang": ["Sn–O 3.24", "Sn–O 3.16"]}, {"between": ["intermediate 2", "a side reaction's product"], "is_a_saddle": true, "energy_kJ_per_mol": 14.2, "changing_bonds_ang": ["Sn–O 3.09", "Sn–O 2.71"]}, {"between": ["intermediate 3", "an intermediate with the bond whole, and a new group other than water on the metal"], "is_a_saddle": true, "energy_kJ_per_mol": 17.1, "changing_bonds_ang": ["Sn–O 2.68"]}, {"between": ["intermediate 1", "an intermediate with the bond whole, and a new group other than water on the metal"], "is_a_saddle": true, "energy_kJ_per_mol": 27.3, "changing_bonds_ang": ["O–H 1.04", "Sn–O 2.66", "O–H 1.52"]}, {"between": ["intermediate 4", "intermediate 2"], "is_a_saddle": true, "energy_kJ_per_mol": 33.5, "changing_bonds_ang": ["O–H 1.12", "O–H 1.37"]}, {"between": ["an intermediate with the bond whole, and a new group other than water on the metal", "an intermediate with the bond whole, and a new group other than water on the metal"], "is_a_saddle": true, "energy_kJ_per_mol": 34.4, "changing_bonds_ang": ["O–H 1.16", "O–H 1.26"]}, {"between": ["the reactants' complex", "an intermediate with the bond whole, and a new group other than water on the metal"], "is_a_saddle": true, "energy_kJ_per_mol": 44.7, "changing_bonds_ang": ["O–H 1.18", "Sn–O 2.54", "O–H 1.24"]}, {"between": ["the reactants' complex", "intermediate 3"], "is_a_saddle": true, "energy_kJ_per_mol": 44.7, "changing_bonds_ang": ["O–H 1.06", "Sn–O 2.85", "O–H 1.44"]}, {"between": ["an intermediate with the bond whole, and a new group other than water on the metal", "an intermediate with the bond whole, and a new group other than water on the metal"], "is_a_saddle": false, "energy_kJ_per_mol": 48.0, "changing_bonds_ang": ["Sn–O 3.65"]}]}, "starts_in_the_search": 31976, "series": ["M(OH)₃–OM(OH)₃, in which what changes is the element M", "Sn(OH)₃ bound to a metal through O, in which what changes is the group that leaves", "Sn(OH)₃–OSn(OH)₃ with each etchant"], "structures_ang": {"the separate cluster": ["O -0.421 2.334 -2.634", "Sn 0.180 0.632 -1.827", "O -1.184 -0.805 -1.900", "O 1.748 0.266 -2.974", "O 0.705 0.895 0.064", "Sn 0.072 -0.106 1.635", "O -0.636 1.274 2.857", "O -1.339 -1.302 0.886", "O 1.493 -1.067 2.622", "H -1.204 2.687 -2.177", "H -1.347 -1.128 -0.982", "H 2.152 -0.593 -2.761", "H -0.697 0.946 3.771", "H -1.331 -2.187 1.290", "H 1.810 -1.846 2.132"], "the reactants' complex": ["O -0.811 -0.540 -2.129", "Sn -1.451 -1.509 -0.515", "O -2.413 0.040 0.294", "O -2.595 -3.020 -1.038", "O 0.037 -2.079 0.637", "Sn 1.527 -0.975 1.328", "O 2.775 -2.103 2.350", "O 0.989 0.450 2.573", "O 2.348 -0.030 -0.235", "O -0.626 1.888 0.727", "P -0.062 2.688 -0.517", "O 1.485 2.414 -0.520", "O -0.706 2.051 -1.802", "O -0.324 4.142 -0.465", "H -0.026 -0.948 -2.535", "H -2.941 -0.198 1.076", "H -2.701 -3.656 -0.307", "H 3.044 -2.891 1.848", "H 0.438 1.091 2.072", "H 2.276 -0.547 -1.057", "H -1.381 1.231 0.573", "H 1.792 1.452 -0.440", "H -0.674 1.048 -1.917"], "saddle 1": ["O -0.172 -2.155 -1.047", "Sn 0.840 -2.503 0.684", "O 2.487 -3.501 0.303", "O -0.273 -3.506 1.964", "O 1.368 -0.681 1.151", "Sn 0.628 1.122 0.830", "O 1.495 2.076 2.365", "O -1.326 1.410 1.205", "O 1.379 2.326 -0.587", "O -0.328 0.253 -1.114", "P -1.287 1.074 -2.079", "O -1.777 0.336 -3.256", "O -0.428 2.336 -2.463", "O -2.469 1.551 -1.148", "H -1.020 -2.627 -1.130", "H 2.350 -4.463 0.371", "H -1.070 -3.005 2.212", "H 1.466 1.542 3.175", "H -1.461 2.068 1.909", "H 1.792 3.118 -0.204", "H -0.328 -0.884 -1.158", "H -2.185 1.603 -0.181", "H 0.319 2.509 -1.802"], "intermediate 1": ["O -1.323 1.777 2.456", "Sn -1.869 1.251 0.637", "O -3.800 1.671 0.697", "O -0.916 2.467 -0.639", "O -1.693 -0.641 0.097", "Sn 0.091 -1.466 -0.064", "O -0.980 -3.209 -0.917", "O 0.789 -2.783 1.228", "O 1.067 -1.118 -1.770", "O 3.121 1.287 1.610", "P 2.160 1.144 0.493", "O 2.885 0.523 -0.776", "O 1.603 2.562 0.070", "O 0.906 0.263 0.775", "H -0.384 1.567 2.602", "H -4.275 1.302 -0.066", "H -1.062 2.209 -1.566", "H -1.541 -3.026 -1.693", "H 1.399 -2.355 1.853", "H 1.291 -1.928 -2.259", "H -0.430 -3.979 -1.150", "H 2.300 -0.074 -1.328", "H 0.662 2.557 -0.292"], "saddle 2": ["O 3.887 1.633 0.450", "Sn 1.931 1.626 0.298", "O 1.172 1.763 2.120", "O 1.085 2.796 -1.027", "O 1.215 -0.206 -0.268", "Sn -0.738 -0.689 -1.038", "O -0.678 0.980 -2.119", "O -2.739 -1.199 -1.844", "O -0.145 -2.303 -2.001", "O -0.056 -1.963 1.201", "P -1.176 -1.168 1.870", "O -0.586 -0.127 2.927", "O -1.726 -0.258 0.659", "O -2.271 -1.915 2.548", "H 4.322 1.731 -0.417", "H 1.837 1.960 2.803", "H 0.383 2.270 -1.494", "H -1.559 1.251 -2.427", "H -3.446 -1.275 -1.178", "H 0.749 -2.563 -1.719", "H -2.792 -1.999 -2.400", "H 0.087 0.523 2.585", "H 1.246 -0.869 0.470"], "intermediate 2": ["O -0.789 -2.811 -0.525", "Sn 0.530 -1.834 -1.591", "O 2.333 -1.715 -0.787", "O 0.750 -2.312 -3.482", "O -0.159 0.083 -1.372", "Sn -0.970 0.913 0.469", "O -1.786 1.763 2.337", "O -2.134 -0.718 0.650", "O -2.080 2.289 -0.449", "O 0.812 2.044 0.654", "P 1.596 1.009 1.557", "O 2.821 0.418 0.738", "O 0.487 -0.106 1.641", "O 2.105 1.563 2.838", "H -1.366 -2.147 -0.055", "H 3.046 -1.940 -1.410", "H -0.095 -2.575 -3.891", "H -1.606 2.710 2.486", "H -2.998 -0.581 0.226", "H -1.958 2.242 -1.411", "H 0.350 0.738 -1.886", "H 2.614 -0.337 0.116", "H -1.504 1.303 3.148"], "saddle 3": ["O 3.400 1.433 2.034", "Sn 2.073 1.160 0.613", "O 1.301 2.697 -0.326", "O 2.857 -0.164 -0.637", "O 0.390 0.265 1.317", "Sn -1.606 0.246 0.413", "O -3.388 -0.149 -0.424", "O -1.357 2.229 0.233", "O -2.123 -0.326 2.246", "O -0.790 -2.546 -2.566", "P -0.223 -1.881 -1.240", "O 1.309 -2.081 -1.483", "O -0.790 -2.471 0.008", "O -0.527 -0.352 -1.257", "H 3.189 2.207 2.587", "H 0.313 2.665 -0.202", "H 3.732 -0.483 -0.351", "H 0.451 -0.147 2.198", "H -2.044 2.625 -0.328", "H -3.016 -0.710 2.236", "H -1.748 -2.713 -2.550", "H 1.917 -1.352 -1.129", "H -3.320 -0.152 -1.393"], "intermediate 3": ["O -2.109 -2.357 2.630", "Sn -0.955 -1.050 1.736", "O 0.990 -1.298 1.476", "O -1.025 0.694 2.657", "O -1.470 -0.786 -0.214", "Sn -0.111 -0.160 -1.860", "O 0.967 -1.723 -1.220", "O -1.797 -0.267 -2.894", "O 1.030 0.497 -3.378", "O 0.431 2.655 1.506", "P 1.197 2.135 0.220", "O 2.206 1.008 0.695", "O 0.102 1.448 -0.642", "O 1.935 3.242 -0.422", "H -2.059 -3.235 2.209", "H 1.129 -1.651 0.556", "H -1.906 0.930 2.998", "H 1.813 -1.770 -1.697", "H -1.636 -0.011 -3.818", "H 1.902 0.787 -3.063", "H -0.142 1.974 1.960", "H 1.787 0.183 1.070", "H -2.279 -1.246 -0.505"], "saddle 4": ["O 1.507 -1.094 0.708", "Sn -0.120 -1.179 1.846", "O -0.087 0.601 2.731", "O -0.217 -2.698 3.100", "O -1.681 -1.281 0.625", "Sn -0.754 0.035 -2.116", "O 0.494 -1.478 -1.804", "O -2.666 -0.334 -1.892", "O -0.626 0.819 -3.918", "O 0.498 2.690 1.224", "P 0.880 2.280 -0.252", "O 2.124 1.311 -0.180", "O -0.341 1.423 -0.731", "O 1.189 3.473 -1.066", "H 1.260 -1.394 -0.205", "H -0.819 0.732 3.359", "H 0.549 -2.723 3.700", "H 1.126 -1.574 -2.538", "H -2.785 -0.659 -0.977", "H 0.296 0.914 -4.212", "H 0.248 1.922 1.824", "H 1.937 0.407 0.228", "H -2.012 -2.193 0.546"], "the products' complex": ["O 0.428 2.344 -1.579", "Sn -0.187 2.236 0.277", "O -2.022 1.485 0.484", "O -0.035 4.091 0.927", "O 0.908 0.971 1.377", "Sn 1.146 -1.515 -1.349", "O 0.795 -0.124 -2.711", "O 2.487 -0.796 -0.110", "O 1.632 -3.189 -2.254", "O -1.527 -3.341 1.365", "P -1.175 -1.948 1.020", "O -2.441 -1.014 1.099", "O -0.089 -1.388 2.020", "O -0.621 -1.749 -0.432", "H 0.524 1.451 -2.001", "H -2.631 1.794 -0.210", "H 0.108 -0.378 -3.351", "H -0.444 4.209 1.802", "H 2.057 -0.114 0.460", "H 1.760 -3.918 -1.622", "H 1.349 1.411 2.126", "H -2.282 -0.048 0.847", "H 0.262 -0.470 1.816"], "saddle 5": ["O 1.844 -0.872 -1.498", "Sn 2.228 -0.265 0.370", "O 4.087 0.341 0.599", "O 2.055 -1.708 1.694", "O 0.835 1.140 0.618", "Sn -1.791 0.380 -0.631", "O -3.525 -0.306 -1.293", "O -1.462 2.255 -1.164", "O -0.597 -0.570 -2.132", "O -2.469 0.809 1.322", "P -1.659 -0.339 2.033", "O -0.471 0.337 2.846", "O -1.020 -0.997 0.730", "O -2.408 -1.246 2.929", "H 2.204 -1.753 -1.699", "H 4.345 0.999 -0.070", "H 1.124 -1.980 1.783", "H -3.486 -0.529 -2.238", "H -0.857 2.301 -1.923", "H 0.401 -0.716 -1.914", "H 1.157 2.038 0.424", "H 0.114 0.846 2.228", "H -0.648 -0.164 -3.016"], "intermediate 4": ["O 1.660 0.009 2.382", "Sn -0.321 0.211 2.326", "O -1.208 -1.537 1.937", "O -1.108 0.895 3.998", "O -0.802 1.197 0.709", "Sn -0.622 0.473 -1.155", "O -1.909 -1.196 -0.588", "O -0.707 -0.562 -3.121", "O -1.953 1.641 -2.055", "O 1.015 -0.831 -0.787", "P 2.148 0.190 -1.195", "O 1.227 1.404 -1.612", "O 2.949 0.561 0.124", "O 3.111 -0.249 -2.237", "H -0.843 0.016 -3.893", "H -0.696 -2.315 2.216", "H -0.631 1.676 4.330", "H -1.866 -1.978 -1.166", "H 0.044 -1.145 -3.336", "H -2.297 2.298 -1.427", "H 2.454 0.419 0.985", "H -1.701 -1.500 0.352", "H 2.057 0.325 3.212"], "saddle 6": ["O 1.555 0.276 -1.372", "Sn 0.756 -1.429 -0.442", "O -0.906 -1.277 -1.536", "O 2.229 -2.641 -0.947", "O 0.688 -0.591 1.337", "Sn -0.070 1.109 1.958", "O -0.902 0.892 3.726", "O 1.267 2.523 2.263", "O -0.014 -3.259 0.573", "O 0.286 2.298 -1.009", "P -1.238 2.280 -0.794", "O -1.929 3.578 -1.001", "O -1.483 1.720 0.679", "O -1.890 1.190 -1.751", "H 1.742 0.163 -2.319", "H -1.575 -1.941 -1.295", "H 2.894 -2.165 -1.473", "H -1.437 0.080 3.774", "H 1.600 2.865 1.415", "H -0.831 -3.147 1.092", "H 0.936 1.258 -1.229", "H -1.527 0.259 -1.660", "H -0.151 -4.042 0.010"]}, "run_times": ["search by a learned potential (OrbMol-v2) plus a model of solvation, 7 runs (14 to 23 atoms): 139 to 2,222 s each on 16 vCPUs (AMD EPYC, Intel Xeon).", "convergence of saddles, with the descents to their ends, by B3LYP-D4 in C-PCM water, in PySCF, 28 runs (23 atoms): 409 to 5,282 s each on 16 vCPUs (AMD EPYC, Intel Xeon).", "relaxation of the lowest candidates by B3LYP-D4 in C-PCM water, in PySCF, 10 runs (23 atoms): 421 to 1,077 s each on 16 vCPUs (AMD EPYC, Intel Xeon).", "vibrations by B3LYP-D4 in C-PCM water, in PySCF, 15 runs (23 atoms): 489 to 888 s each on 32 vCPUs (AMD EPYC, Intel Xeon).", "def2-TZVPD single points in PySCF, in four functionals in SMD water, and in ωB97M-V also in C-PCM and a vacuum, 19 runs (23 atoms): 584 to 1,308 s each on 8 vCPUs (AMD EPYC, Intel Xeon).", "relaxation of the lowest candidates by B3LYP-D4 in C-PCM water, in PySCF, 2 runs (14 to 15 atoms): 271 to 288 s each on 8 vCPUs (AMD EPYC).", "vibrations by B3LYP-D4 in C-PCM water, in PySCF, 2 runs (14 to 15 atoms): 228 to 254 s each on 16 vCPUs (AMD EPYC, Intel Xeon).", "search by a learned potential (OrbMol-v2) plus a model of solvation, 2 runs (8 to 9 atoms): 143 to 161 s each on 4 vCPUs (AMD EPYC).", "relaxation of the lowest candidates by B3LYP-D4 in C-PCM water, in PySCF, 2 runs (8 to 9 atoms): 66 to 108 s each on 4 vCPUs (AMD EPYC).", "vibrations by B3LYP-D4 in C-PCM water, in PySCF, 2 runs (8 to 9 atoms): 79 to 149 s each on 4 vCPUs (AMD EPYC, Intel Xeon).", "def2-TZVPD single points in PySCF, in four functionals in SMD water, and in ωB97M-V also in C-PCM and a vacuum, 4 runs (8 to 15 atoms): 89 to 378 s each on 4 vCPUs (AMD EPYC)."]}